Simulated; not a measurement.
{"formula": "KNpF6", "space_group": "P-31c", "property": "band gap", "method": {"name": "HSE06, without phonons or spin–orbit coupling", "program": "dft", "known_error": "We have no test on such magnets, and in our tests on four magnetic dioxides of actinides HSE06 missed the measured gap by 0.3 eV on average."}, "notes": ["HSE06's band edges were sought on its k-mesh, at points where the ground state's bands lie at or near their edges, and where its own levels pointed to a narrower gap. So a place that symmetry doesn't fix is usually taken from those bands, and is only rough.", "Spin–orbit coupling, which is left out, splits a partly filled f shell, and may change this gap markedly.", "Coordinates of k are in the reciprocal axes of the conventional cell.", "The remaining notes are on the crystal's structure and ground state.", "A partly filled 5f shell has several states in r²SCAN, and a calculation can end in one that is up to 0.1 eV per atom above the lowest, with another gap and another ranking of the magnetic orders.", "The ground state's moments on neptunium are the spins alone, without the orbital moments that spin–orbit coupling brings. The real moments on neptunium, and their order, may be quite different, or they may vanish.", "r²SCAN puts the filled 5f levels of neptunium too high and the empty ones too low, so the real gap may be much wider than r²SCAN's, as it was by 1.5 to 2 eV in our tests of three dioxides.", "r²SCAN can choose the wrong magnetic order, or give one to a crystal that really has none."], "caution": "The crystal's structure or ground state is in some doubt; see the notes after the results.", "structure": {"cell": {"a": 5.459, "c": 12.385}, "sites": [["K", "2c", "1/3", "2/3", 0.25], ["Np", "2b", 0, 0, 0], ["F", "12i", 0.004, 0.3027, 0.1018]], "relaxed_in": "r²SCAN", "starting_structure": "a calculated one from the Alexandria database"}, "values": {"band_gap_eV": 3.57, "gap_type": "direct", "valence_top_at": "near k = (0.67, −0.33, 0.17)", "conduction_bottom_at": "near k = (0.67, −0.33, 0.17)", "least_direct_gap_eV": 3.57, "band_gap_with_spin_orbit_eV": null}, "ground_state": {"method": "r²SCAN", "program": "dft", "energy_above_hull_meV_per_atom": 2, "band_gap_eV": 1.36, "band_gap_with_spin_orbit_eV": 1.09, "magnetic_order": "ferromagnetic", "kind_of_order_is_decided_in_this_method": false}, "notes_on_the_results": {"notes": ["Both edges belong to the majority spin.", "The conduction bands are as low at M, to within 0.01 eV.", "HSE06 with spin–orbit coupling isn't set up here for magnets. The change that the coupling makes in r²SCAN would leave a gap of 3.30 eV, but what it does to this partly filled shell there needn't hold in HSE06.", "The remaining notes are on the crystal's structure and ground state.", "The magnetic order is undecided, since the lowest states are too close to rank with confidence.", "A run with spin–orbit coupling can settle in several states, so it was started both afresh and from the saved density of a run without the coupling. The start from the density gives the values with the coupling, since it ended 226 meV per Np atom below the fresh start, which had a gap of 0.21 eV. These starts can't rule out a still lower state. Each run that read the density was on the DFT code, and its time includes a repeat of the run that saved it."]}, "run_times": {"this_property": ["HSE06 single point with band energies (16 atoms, 32 k-points, bands at 1 k-point, spin-polarised): 86 s on 16 vCPUs (Intel Xeon).", "PBEsol+U single point, 2 runs (16 atoms, 12 k-points, spin-polarised): 17 to 22 s each on 4 vCPUs (Intel Xeon).", "PBEsol+U search for the lowest filling of the orbitals (16 atoms, 12 k-points, spin-polarised, light settings): 2.8 min on 4 vCPUs (Intel Xeon).", "HSE06 single point with band energies, with its SCF unconverged, 2 runs (16 atoms, 32 k-points, bands at 1 k-point, spin-polarised): 2.9 to 4.9 min each on 16 vCPUs (Intel Xeon).", "Together these used 2.7 vCPU-hours."]}}